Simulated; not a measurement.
{"formula": "C26H34Br4Ru2", "space_group": "P-1", "property": "Bader charges", "method": {"name": "r²SCAN+rVV10, with Bader's analysis of the density", "program": "our DFT code", "known_error": "In our tests on over 100 crystals, our DFT code's and VASP's mean charges of an element differed by 0.01 e in the median, and by about 0.3 e at most, in perchlorates, where our DFT code's match a calculation with all the electrons."}, "notes": ["Sites are numbered by element in the order of the structure's list, and are given only where an element's atoms differ by 0.05 e or more.", "A Bader charge is not an oxidation state: in a salt it's usually smaller, and in an alloy it also counts how the atoms share the space.", "Our own script averages the atoms' charges, and gives any maximum of the density on a bond between two like atoms of a non-metal or metalloid to those atoms.", "The remaining notes are on the crystal's structure and ground state.", "In a crystal of molecules, the gap in r²SCAN+rVV10 was typically 35 to 45% narrower than by G₀W₀ in our tests."], "values": {"mean_charges_e": {"Ru": 0.86, "C": -0.05, "H": 0.05, "Br": -0.51}, "charges_of_unlike_sites_e": {"C1": -0.06, "C2": -0.06, "C3": -0.05, "C4": -0.09, "C5": -0.03, "C6": -0.11, "C7": -0.01, "C8": -0.05, "C9": -0.06, "C10": 0.09, "C11": -0.13, "C12": -0.1, "C13": -0.03, "H1": 0.07, "H2": 0.11, "H3": 0.06, "H4": 0.01, "H5": 0.06, "H6": 0.04, "H7": 0.11, "H8": 0.05, "H9": 0.0, "H10": 0.05, "H11": 0.04, "H12": 0.0, "H13": 0.01, "H14": 0.0, "H15": 0.09, "H16": 0.03, "H17": 0.13, "Br1": -0.44, "Br2": -0.57}, "mean_basin_volumes_Å3": {"Ru": 14.8, "C": 9.8, "H": 6.7, "Br": 36.3}}, "structure": {"cell": {"a": 8.328, "b": 8.542, "c": 9.802, "alpha": 103.05, "beta": 97.34, "gamma": 99.91}, "sites": [["Ru", "2i", 0.2116, 0.0993, 0.119], ["C", "2i", 0.0123, 0.6003, 0.4059], ["C", "2i", 0.1065, 0.5453, 0.6306], ["C", "2i", 0.1184, 0.6453, 0.5365], ["C", "2i", 0.2184, 0.3625, 0.1709], ["C", "2i", 0.2435, 0.0802, 0.4984], ["C", "2i", 0.2444, 0.3082, 0.2974], ["C", "2i", 0.2836, 0.3779, 0.9299], ["C", "2i", 0.3167, 0.3278, 0.0653], ["C", "2i", 0.3705, 0.2215, 0.3239], ["C", "2i", 0.4001, 0.1686, 0.4598], ["C", "2i", 0.4424, 0.2366, 0.0887], ["C", "2i", 0.4684, 0.1857, 0.2157], ["C", "2i", 0.4863, 0.3195, 0.5802], ["H", "2i", 0.0241, 0.6782, 0.3327], ["H", "2i", 0.1144, 0.4195, 0.1502], ["H", "2i", 0.1877, 0.5829, 0.7333], ["H", "2i", 0.1535, 0.1589, 0.5139], ["H", "2i", 0.1508, 0.3652, 0.8966], ["H", "2i", 0.185, 0.9687, 0.4159], ["H", "2i", 0.1587, 0.325, 0.371], ["H", "2i", 0.2092, 0.7597, 0.5654], ["H", "2i", 0.2741, 0.0482, 0.5991], ["H", "2i", 0.3422, 0.5075, 0.948], ["H", "2i", 0.3327, 0.3051, 0.8449], ["H", "2i", 0.4015, 0.4025, 0.6045], ["H", "2i", 0.4053, 0.6123, 0.4482], ["H", "2i", 0.4848, 0.0839, 0.4436], ["H", "2i", 0.4434, 0.8926, 0.7737], ["H", "2i", 0.4723, 0.718, 0.3241], ["H", "2i", 0.5131, 0.1996, 0.0056], ["Br", "2i", 0.0947, 0.9739, 0.8525], ["Br", "2i", 0.2299, 0.8069, 0.1332]], "relaxed_in": "r²SCAN+rVV10", "starting_structure": "a measured one from the Crystallography Open Database"}, "ground_state": {"method": "r²SCAN+rVV10", "program": "our DFT code", "energy_above_hull_meV_per_atom": 81, "magnetic_order": "none"}, "notes_on_the_results": {"notes": ["The remaining notes are on the crystal's structure and ground state.", "Its volume ends 6% smaller than in the measured structure from which it began. The calculation leaves out thermal and zero-point expansion."]}, "run_times": {"this_property": ["Our DFT code, r²SCAN+rVV10 single point with Bader charges (66 atoms, 72 k-points): 42 s on 16 vCPUs (Intel Xeon)."]}}